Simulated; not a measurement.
{"step": "N–H + H′₂ → N–H′ + HH′", "site": "a dangling bond on N, backed by two Ga and one Al", "place": "0.8 Å into the Al₀.₂₅Ga₀.₇₅N from interface 2, the N face, (000-1), of Al₀.₂₅Ga₀.₇₅N under Si₃N₄", "stack": "Si₃N₄ on the polar faces of Al₀.₂₅Ga₀.₇₅N", "series": ["the step X–H + H′₂ → X–H′ + HH′ (X is the site's own atom), at the dangling bonds in a stack of Si₃N₄ on the polar faces of Al₀.₂₅Ga₀.₇₅N", "X–H + H′₂ → X–H′ + HH′ (X is the site's own atom), at the dangling bond that H164 leaves in a stack of Si₃N₄ on the polar faces of Al₀.₂₅Ga₀.₇₅N, and in stacks of the same bonding, by the channel's share of Al"], "model": "The clean cell has 292 atoms and is 11.5 × 11.5 Å in the plane. It repeats 12 Å of Al₀.₂₅Ga₀.₇₅N and 11 Å of amorphous Si₃N₄, with no vacuum. In the plane the Al₀.₂₅Ga₀.₇₅N has r²SCAN's lattice constant of GaN (a = 3.184 Å). About a quarter of each plane's cations are Al, at random, but its band edges are an ordered alloy's. The film is one small network of about 3.0 g/cm³, which stands in for the glass. 10% of its atoms are H, which its band edges and permittivity leave out. Interface 1 has ten Ga–N and three Al–N bonds to the film. Interface 2 has seven N–Si bonds to the film, with three threefold N atoms left unbonded to it. Both faces' bonding was chosen by counting electrons, to fill every bond and to offset the crystal's polarisation. In r²SCAN the highest filled level, which lies mostly on N in the film, is 0.5 eV over the channel's valence edge. The cell has one twofold N atom, five fourfold N atoms and one fivefold Si atom. The cell has the bonds of a model of Si₃N₄ on the polar faces of GaN. That is one of 48 networks that were annealed by switching bonds under a model of springs, with 21 H atoms on chosen sorts of site. The learned potential PET-MAD relaxed the lowest, and r²SCAN chose among eight for a low energy, a clean gap, a small field in the channel and a usual density. The cell was aged until 47 anneals and pushes with PET-MAD proposed nothing that r²SCAN put 0.01 eV lower. r²SCAN then relaxed its atoms and its period. A real interface has many local structures, and this is only one.", "method": "Plane-wave PAW DFT in our DFT code, with waves that fade out about a cutoff of 510 eV and end at 561, the one k-point (¼, ¼, ¼) and 0.01 eV of Gaussian smearing. A model of springs sketched routes for this step, with its possible partners and the sides from which they meet. A learned potential followed those, and proposed 3 routes. The meta-GGA r²SCAN took a single point at each one's top, and relaxed the ends of the lowest 1, with all atoms free in a fixed lattice. It ran a climbing-image nudged elastic band of five inner images on 1 of them. The screened hybrid HSE06 then relaxed that route's ends and band again. The values in the double range-separated hybrid HISS are single points on HSE06's structures. The values in r²SCAN+rVV10 and the GGA RPBE are single points on r²SCAN's structures. The periodic images of each stage's fitted dipole are removed by this study's own model of layered dielectrics. Every functional's start, top and end were solved with a search for lower electronic states. This is one step at one site of one model, and another mechanism can be lower. The energies have no vibrations, tunnelling or temperature.", "known_errors": "Against 10 measured activation energies of H₂'s reaction with dangling bonds and of the H's loss, with zero-point terms, HSE06 was 0.35 eV off on average (16% of their size). That missed our marks, but beat predicting no change between like cases. The others' mean misses were: HISS 0.36 eV (17%), r²SCAN 0.39 eV (18%). At the Si and Ge of a channel, its barriers counted from H₂ in the gas were on average 0.33 eV too low (21%), and its energies to free an H atom 0.48 eV too high (18%). Some of the measured barriers count from H₂ dissolved in the oxide, which could move that first error by 0.1 eV (6%) either way. Those are all in Si, SiGe, SiC or SiO₂, and no other material's, passivant's or step's energy was checked. In 162 cases drawn at random, a wider search from another seed found a top over 0.1 eV lower in r²SCAN for 11, by up to 1.05 eV (65% of its barrier). In 124 cases, VASP's r²SCAN barrier on the same structures differed by 0.01 eV on average (0.9%).", "notes": ["In HSE06 the path passes a well of at least 0.25 eV, so it is more than one step, and only one of its tops was climbed.", "In r²SCAN the path passes a well of at least 0.30 eV, so it is more than one step, and only one of its tops was climbed."], "conventions": "The reaction energy is the end's less the start's. Each is this route's own local minimum, with the reactants or the products side by side, and their lowest form can lie well under it. Atoms keep their numbers in the clean stack, but for added ones and the site's own H, which follow those, and z runs across the layers. Each near atom is given in one periodic image, so a bond may cross the cell's edge. An IAO charge is an atom's charge in our DFT code's intrinsic atomic orbitals.", "bonds_in_HSE06": {"broken": ["N6–H293", "H294–H295"], "formed": ["N6–H294", "H293–H295"]}, "barrier_eV": {"HSE06": 1.92, "HISS": 2.19, "r²SCAN": 1.78, "r²SCAN+rVV10": 1.75, "RPBE": 1.5}, "reverse_barrier_eV": {"HSE06": 1.92, "HISS": 2.19, "r²SCAN": 1.78, "r²SCAN+rVV10": 1.75, "RPBE": 1.5}, "reaction_energy_eV": {"HSE06": 0.0, "HISS": 0.0, "r²SCAN": 0.0, "r²SCAN+rVV10": 0.0, "RPBE": 0.0}, "eV over the neutral passivated site alone and H₂ in the gas": {"start": {"HSE06": 0.21, "HISS": 0.15, "r²SCAN": 0.14, "r²SCAN+rVV10": 0.01, "RPBE": 0.51}, "top": {"HSE06": 2.13, "HISS": 2.34, "r²SCAN": 1.92, "r²SCAN+rVV10": 1.77, "RPBE": 2.01}, "end": {"HSE06": 0.21, "HISS": 0.15, "r²SCAN": 0.14, "r²SCAN+rVV10": 0.01, "RPBE": 0.51}}, "agreement_of_the_functionals": {"spread_of_the_barrier": "0.69 eV, or 36% of HSE06's barrier", "all_give_the_reaction_energy_one_sign": true}, "paths": {"HSE06": {"distance_along_it_angstrom": [0.0, 1.29, 2.6, 3.09, 4.54, 5.76, 7.02], "uncorrected_energy_eV": [0.0, 1.93, 1.07, 1.0, 1.26, 0.44, 0.0], "lengths_angstrom": {"N6–H293": [1.02, 1.45, 2.67, 2.91, 3.06, 2.71, 3.02], "N6–H294": [3.02, 3.04, 3.03, 2.91, 1.93, 1.02, 1.02], "H293–H295": [2.28, 2.23, 1.82, 1.83, 1.57, 0.76, 0.75], "H294–H295": [0.75, 0.74, 0.75, 0.75, 0.76, 1.69, 2.44]}}, "r²SCAN": {"distance_along_it_angstrom": [0.0, 1.27, 2.54, 3.23, 4.48, 5.63, 6.89], "uncorrected_energy_eV": [0.0, 1.79, 1.02, 0.96, 1.26, 0.49, 0.0], "lengths_angstrom": {"N6–H293": [1.02, 1.45, 2.63, 2.91, 3.04, 2.7, 3.01], "N6–H294": [3.02, 3.03, 3.04, 2.66, 1.88, 1.02, 1.02], "H293–H295": [2.27, 2.22, 1.83, 1.86, 1.53, 0.75, 0.75], "H294–H295": [0.75, 0.74, 0.75, 0.75, 0.76, 1.64, 2.43]}}}, "hydrogen's_vibrations_in_r²SCAN": {"moving_atoms_with_all_others_held": ["H293", "H294", "H295"], "harmonic_modes_per_cm": {"start": [310, 383, 471, 513, 569, 929, 957, 3285, 4335], "top": ["1446i", 332, 378, 452, 503, 556, 1213, 1431, 4360], "end": [312, 384, 471, 514, 570, 929, 957, 3286, 4335]}, "zero_point_energy_to_add_eV": {"barrier": {"H": -0.157, "D": -0.111}, "reverse_barrier": {"H": -0.157, "D": -0.111}, "reaction_energy": {"H": 0.0, "D": 0.0}}}, "rates": {"about": "Estimates as (kT/h) exp(−barrier/kT), with any zero-point term above, and with no entropy or tunnelling. They are for atoms that already lie as at that end, so the supply of a reactant isn't in them. A barrier under 0.15 eV has none, nor has a path with no top between its ends, or an end that is held or that lies over a dip. The isotope ratio is from the harmonic partition functions of the modes above. An error of 0.1 eV is a factor of 18 at 125 °C, and of 6 at 400 °C.", "forward at 125 °C": {"log10_per_second": {"HSE06": -9.4, "HISS": -12.8, "r²SCAN": -7.6, "r²SCAN+rVV10": -7.2, "RPBE": -4.1}, "spread_in_decades": 8.7, "rate_over_that_with_D_for_every_moving_H": 4.0}, "forward at 400 °C": {"log10_per_second": {"HSE06": -0.1, "HISS": -2.1, "r²SCAN": 1.0, "r²SCAN+rVV10": 1.2, "RPBE": 3.1}, "spread_in_decades": 5.2, "rate_over_that_with_D_for_every_moving_H": 2.4}, "reverse at 125 °C": {"log10_per_second": {"HSE06": -9.4, "HISS": -12.8, "r²SCAN": -7.6, "r²SCAN+rVV10": -7.2, "RPBE": -4.1}, "spread_in_decades": 8.7, "rate_over_that_with_D_for_every_moving_H": 4.1}, "reverse at 400 °C": {"log10_per_second": {"HSE06": -0.1, "HISS": -2.1, "r²SCAN": 1.0, "r²SCAN+rVV10": 1.2, "RPBE": 3.1}, "spread_in_decades": 5.2, "rate_over_that_with_D_for_every_moving_H": 2.4}}, "electrons_in_HSE06": {"gap of Al₀.₂₅Ga₀.₇₅N, eV": 3.72, "start": {"iao_charges": {"H293": 0.31, "H294": 0.02, "H295": -0.02, "N6": -0.89}}, "top": {"iao_charges": {"H293": 0.3, "H294": 0.02, "H295": -0.02, "N6": -0.93}}, "end": {"iao_charges": {"H293": -0.02, "H294": 0.31, "H295": 0.02, "N6": -0.89}}}, "ends_in_HSE06": {"start": [{"atom": "H293", "bonds_angstrom": {"N6": 1.021}}, {"atom": "H294", "bonds_angstrom": {"H295": 0.747}}, {"atom": "H295", "bonds_angstrom": {"H294": 0.747}}, {"atom": "N6", "bonds_angstrom": {"H293": 1.021, "Al22": 1.907, "Ga24": 1.941, "Ga21": 1.952}, "bond_angles_degrees": [105.4, 105.7, 106.1, 110.7, 111.7, 116.4]}], "end": [{"atom": "H293", "bonds_angstrom": {"H295": 0.747}}, {"atom": "H294", "bonds_angstrom": {"N6": 1.021}}, {"atom": "H295", "bonds_angstrom": {"H293": 0.747}}, {"atom": "N6", "bonds_angstrom": {"H294": 1.021, "Al22": 1.907, "Ga24": 1.941, "Ga21": 1.952}, "bond_angles_degrees": [105.5, 105.8, 106.1, 110.7, 111.7, 116.4]}]}, "near_atoms_in_HSE06_angstrom": {"start": {"H295": [-0.03, 0.13, 0.02], "H294": [-0.17, -0.51, 0.37], "H163": [1.56, 0.48, 1.39], "H293": [-1.52, 1.28, 1.31], "H168": [2.09, -1.26, 0.08], "N256": [-0.28, 2.51, -0.81], "N271": [1.47, 0.54, -2.21], "N288": [-0.87, -1.53, -2.21], "N11": [1.54, 0.44, 2.41], "N175": [-2.74, -0.03, -0.93], "N6": [-1.59, 1.3, 2.33], "Si227": [0.85, -1.11, -2.65], "N5": [-0.61, -1.8, 2.45], "Si222": [1.37, 2.36, -1.67], "Ga21": [-1.93, -0.55, 2.85], "Al23": [1.05, -1.34, 2.94], "Ga24": [0.19, 1.72, 2.97], "H176": [-3.29, 0.83, -0.98], "N12": [0.59, 3.47, 2.24], "N3": [-3.67, -0.97, 2.0], "Al22": [-2.88, 2.59, 2.9], "N36": [-1.98, -0.49, 4.84], "N37": [-2.85, 2.47, 4.8]}, "top, those over 0.1 Å from the start": {"H295": [0.0, 0.0, 0.0], "H294": [-0.13, -0.65, 0.34], "H293": [-1.18, 1.73, 0.77], "N256": [-0.71, 2.37, -0.3], "N6": [-1.53, 1.36, 2.13], "Si222": [1.48, 2.3, -1.71], "Ga21": [-1.88, -0.45, 2.72], "Al22": [-2.81, 2.56, 2.82]}, "end, those over 0.1 Å from the start": {"H295": [-0.17, -0.51, 0.37], "H294": [-1.52, 1.29, 1.31], "H293": [-0.03, 0.13, 0.02]}}, "run_times": ["r²SCAN relaxation in our DFT code (292 atoms): 58 s on 16 vCPUs (AMD EPYC).", "r²SCAN single point with a search for lower states in our DFT code, 4 runs (292 to 294 atoms): 135 to 225 s each on 16 vCPUs (AMD EPYC, Intel Xeon 6975P-C).", "sketches of the reaction's routes from a model of springs: 6 s on 2 vCPUs (AMD EPYC).", "searches for saddles and their ends with a learned potential, and not DFT (294 atoms): 144 s on one shared H100.", "r²SCAN single point in our DFT code, 3 runs (294 atoms): 56 to 86 s each on 16 vCPUs (AMD EPYC, Intel Xeon).", "r²SCAN relaxation of a reaction's end in our DFT code, 2 runs (294 atoms): 98 to 154 s each on 16 vCPUs (AMD EPYC, AMD EPYC 9755).", "r²SCAN elastic band in our DFT code (294 atoms): 1,346 s on 16 vCPUs (AMD EPYC).", "HSE06 relaxation in our DFT code (292 atoms): 342 s on 16 vCPUs (AMD EPYC).", "HSE06 single point with a search for lower states in our DFT code (292 atoms): 37 s on one H200.", "HSE06 relaxation of a reaction's end in our DFT code, 2 runs (294 atoms): 294 to 439 s each on 16 vCPUs (AMD EPYC).", "HSE06 elastic band in our DFT code (294 atoms): 4,855 s on 32 vCPUs (Intel Xeon).", "HSE06 single point with a search for lower states in our DFT code, 3 runs (294 atoms): 587 to 1,147 s each on 32 vCPUs (AMD EPYC, Intel Xeon).", "HISS single point with a search for lower states in our DFT code, 3 runs (294 atoms): 595 to 1,529 s each on 32 vCPUs (AMD EPYC, AMD EPYC 9755).", "HISS single point with a search for lower states in our DFT code (292 atoms): 59 s on one H200.", "RPBE single point with a search for lower states in our DFT code, 4 runs (292 to 294 atoms): 83 to 240 s each on 16 vCPUs (AMD EPYC, Intel Xeon).", "r²SCAN+rVV10 single point with a search for lower states in our DFT code, 4 runs (292 to 294 atoms): 136 to 242 s each on 16 vCPUs (AMD EPYC, Intel Xeon).", "r²SCAN displacements of hydrogen in our DFT code, 3 runs (294 atoms): 472 to 494 s each on 16 vCPUs (AMD EPYC)."]}